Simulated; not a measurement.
{"material": "amorphous Ti₄₀Nb₁₁Bi₈Te₄₁ oxide", "nominal_atomic_percent": {"Bi": 2.65, "Nb": 3.65, "O": 66.83, "Te": 13.6, "Ti": 13.27}, "how_its_cells_were_made": "The learned potential PET-MAD-S 1.6 cooled 6 melts of about 98 atoms (starting temperature 3000 to 3500 K) at 66 to 76 K/ps, with its pressure corrected to DFT's, to 45% of their starting temperature, and then to 300 K in a few ps. VASP, in r²SCAN+rVV10 without spin, then relaxed each glass's atoms and volume at 0 K. Springs kept the hot anions from pairing. So fast a quench leaves more disorder than a real glass has, and the composition may really crystallise or unmix.", "cell": "Number 3 of 6. One cell's values scatter about the glass's.", "atoms_in_the_cell": {"Bi": 2, "Nb": 4, "O": 65, "Te": 13, "Ti": 13}, "structure": {"method": "A learned potential's quench, last relaxed in r²SCAN+rVV10 by our DFT code.", "cubic_cell_side_angstrom": 11.104, "positions_angstrom": {"Bi": [[1.99, 0.98, 3.37], [7.65, 6.21, 10.88]], "Nb": [[6.27, 4.8, 6.7], [7.74, 0.58, 6.68], [0.26, 6.63, 9.8], [4.67, 10.73, 1.47]], "O": [[11.05, 2.5, 8.16], [0.97, 0.04, 5.01], [8.46, 4.43, 0.72], [8.64, 2.24, 6.74], [9.26, 8.3, 4.08], [0.93, 5.42, 2.66], [3.46, 0.96, 0.75], [5.16, 8.36, 9.67], [1.34, 8.3, 10.33], [5.94, 10.9, 11.03], [8.39, 10.85, 8.19], [1.62, 0.04, 9.83], [6.61, 8.0, 4.5], [2.26, 6.86, 7.64], [2.05, 4.19, 6.99], [10.96, 3.05, 3.04], [5.31, 6.96, 0.96], [2.71, 3.75, 1.67], [10.78, 10.13, 7.33], [8.49, 8.42, 7.0], [2.26, 9.44, 6.87], [5.25, 5.76, 8.16], [10.27, 10.06, 10.32], [6.05, 4.32, 10.85], [6.4, 10.07, 6.03], [10.22, 9.01, 1.5], [0.21, 0.61, 2.23], [9.91, 6.51, 10.85], [0.31, 4.98, 8.92], [2.79, 10.18, 2.58], [4.66, 3.46, 7.15], [4.92, 0.55, 3.16], [6.45, 2.23, 1.68], [7.02, 5.88, 2.9], [3.28, 4.63, 9.13], [5.8, 9.34, 2.16], [6.14, 1.13, 7.55], [2.59, 1.93, 8.23], [4.5, 7.29, 3.56], [3.69, 9.45, 0.31], [6.93, 3.95, 8.25], [7.89, 7.82, 1.32], [4.51, 3.09, 3.45], [7.75, 5.68, 5.97], [8.72, 10.68, 5.33], [8.3, 8.62, 9.89], [1.83, 2.84, 10.46], [3.91, 0.85, 5.96], [6.65, 1.21, 4.83], [6.41, 3.87, 4.98], [4.15, 9.51, 4.59], [2.78, 7.55, 1.72], [0.81, 8.3, 3.51], [9.67, 5.43, 3.92], [9.16, 1.81, 1.08], [2.68, 7.52, 5.07], [2.07, 3.73, 4.38], [10.61, 7.7, 8.43], [8.1, 3.19, 3.4], [0.66, 5.95, 5.5], [4.56, 5.7, 5.78], [10.62, 3.42, 5.63], [4.66, 2.33, 9.59], [1.55, 5.78, 0.05], [4.08, 11.04, 8.88]], "Te": [[3.78, 7.59, 11.07], [1.28, 11.04, 6.89], [0.95, 9.99, 0.03], [0.97, 4.31, 1.06], [7.55, 2.82, 0.28], [4.76, 7.81, 5.42], [5.68, 10.14, 9.26], [9.77, 1.63, 2.88], [8.66, 9.5, 0.44], [9.82, 3.61, 7.29], [3.37, 4.55, 3.34], [10.35, 7.5, 2.8], [1.19, 7.69, 6.3]], "Ti": [[5.2, 4.07, 9.27], [0.26, 4.62, 4.37], [6.18, 7.55, 2.57], [9.48, 9.23, 8.31], [2.71, 8.45, 3.24], [1.58, 3.5, 8.62], [3.37, 5.32, 7.4], [4.38, 1.7, 7.58], [2.96, 1.44, 10.14], [7.93, 4.93, 4.13], [6.3, 2.5, 3.61], [5.14, 11.06, 4.98], [8.05, 8.99, 5.36]]}}, "density": {"method": "The volume that VASP's r²SCAN+rVV10 gave after the learned potential's quench.", "known_error": "It was 4% from the measured density (root mean square) in 45 oxide glasses and dense films.", "g_per_cm3": 4.99}, "thermal_conductivity": {"method": "Calculated by the harmonic theory of Allen and Feldman, in r²SCAN+rVV10 without spin, by our plane-wave PAW DFT code. That relaxed the cell's atoms again at its volume, to 0.003 eV/Å, and found its force constants by perturbation theory, at 500 eV and Γ. They were interpolated to 4×4×4 wavevectors, with the long-ranged forces of the Born charges. A mode's diffusivity sums its couplings to the others by the heat flux, and we gave that sum's delta function a Gaussian's standard deviation of 1.1 meV, which is four spacings of the lower half of the modes. The modes have Bose–Einstein statistics, and the structure is frozen at every temperature. Anharmonicity, the long free paths of sound waves, any electrons' heat and a film's interfaces are left out.", "known_error": "It usually reads low, and it failed its check on films. For about 55 bulk oxide glasses at room temperature, it gave a median 0.8 of the measured value, and 0.65 to 1.1 for eight in ten. About a quarter of those were measured as diffusivities, which we multiplied by our own heat capacities. For 19 oxide and nitride films the median was 0.8 too, but that range was 0.5 to 1.6, and it predicted the changes between one laboratory's films no better than assuming none. In–Zn and In–Ga–Zn oxides read 0.45 to 0.75, and no oxide of Hf or Zr could be checked. Other temperatures are nearly unchecked, and the cold values can be much lower still, as Si₃N₄'s was at 100 K.", "at_300_k_w_per_m_k": 0.67, "along_x_y_and_z_at_300_k_w_per_m_k": [0.704, 0.661, 0.646], "by_temperature_w_per_m_k": {"100 K": 0.33, "150 K": 0.456, "200 K": 0.55, "250 K": 0.62, "300 K": 0.67, "400 K": 0.735, "500 K": 0.772, "600 K": 0.795}}, "dielectric_response": {"method": "Perturbation theory in r²SCAN+rVV10 by our DFT code, on a shifted 2×2×2 mesh, with the ions' part from the harmonic modes at Γ. One soft mode can dominate that part in a cell.", "known_error": "These weren't themselves checked against measurements. In 356 oxide cells both constants were a median 2% above those of a method in VASP, whose static constant erred by about 25% against measured oxides. That one was 1.6 to 1.8 times too high for five of nine films with much La or Zr, and only 0.4 to 0.6 of the four highest measured constants, those of Nb₂O₅, SrTa₂O₆, LaLuO₃ and a bismuth borate.", "electronic_dielectric_constant": 4.87, "static_dielectric_constant": 24.2, "mean_born_charges_e": {"Bi": 4.37, "Nb": 6.33, "O": -2.46, "Te": 4.42, "Ti": 5.28}}, "run_times": ["r²SCAN+rVV10 relaxation, perturbation theory with a field and Allen–Feldman sums in our DFT code (97 atoms): 676 s on 16 vCPUs (AMD EPYC)."]}